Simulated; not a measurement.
{"formula": "PtS2", "space_group": "P-3m1", "property": "Seebeck coefficient against doping and temperature", "of": {"carriers": "electrons"}, "method": {"name": "Boltzmann equation at a constant relaxation time, on r²SCAN's bands with spin–orbit coupling and without rVV10", "program": "The DFT code and BoltzTraP2 26.3.1", "known_error": "In our tests on 18 doped crystals with gaps under 1 eV in r²SCAN, it missed 76 measured coefficients by 24 μV/K in the median, and nine in ten by under 100."}, "notes": ["BoltzTraP2 interpolated the bands from 507 k-points that symmetry leaves distinct, and misses further points near the edges by about 1 meV.", "Each mass is that of one parabolic band with as many electrons and the same conductivity or Seebeck coefficient. Those are of the electrons alone, and count the undoped crystal's own among them.", "The values without an axis are for grains of all orientations side by side.", "While one sign of carrier conducts, the coefficient depends on how the relaxation time changes with energy, and not on its length. The second set of values has scattering in proportion to the density of states, which in doped crystals missed measurements by more, nearly always falling short, and sometimes had the wrong sign.", "Doping only moves the Fermi level in the static crystal's bands, which is crude at 10²¹ per cm³. Phonon drag and polarons are left out, and whether the crystal can be so doped or so heated isn't calculated."], "caution": "Some of these results are doubtful; see the notes after them.", "structure": {"cell": {"a": 3.552, "c": 5.128}, "sites": [["Pt", "1a", 0, 0, 0], ["S", "2d", "1/3", "2/3", 0.2391]], "relaxed_in": "r²SCAN+rVV10", "starting_structure": "a calculated one from the Open Quantum Materials Database"}, "values": {"net_doping_per_cm3": [1e+18, 1e+19, 1e+20, 1e+21], "seebeck_coefficient_microvolt_per_K": {"300 K": [-546, -351, -184, -101], "600 K": [-698, -507, -318, -162], "900 K": [-284, -532, -383, -201]}, "seebeck_coefficient_with_scattering_by_density_of_states_microvolt_per_K": {"300 K": [-460, -265, -89, -28], "600 K": [-575, -381, -193, -76], "900 K": [-275, -432, -273, -124]}, "seebeck_coefficient_by_axis_microvolt_per_K": {"a": {"300 K": [-546, -351, -184, -102], "600 K": [-699, -508, -319, -162], "900 K": [-266, -530, -383, -201]}, "c": {"300 K": [-546, -351, -184, -99], "600 K": [-697, -505, -316, -160], "900 K": [-327, -536, -381, -200]}}, "conductivity_over_relaxation_time_1e18_per_ohm_m_s": {"300 K": [0.072, 0.72, 6.7, 53], "600 K": [0.059, 0.58, 5.7, 50], "900 K": [0.21, 0.55, 5.0, 47]}, "conductivity_over_relaxation_time_by_axis_1e18_per_ohm_m_s": {"a": {"300 K": [0.074, 0.73, 6.9, 54], "600 K": [0.06, 0.59, 5.8, 52], "900 K": [0.22, 0.57, 5.2, 48]}, "c": {"300 K": [0.069, 0.69, 6.4, 51], "600 K": [0.056, 0.55, 5.4, 47], "900 K": [0.19, 0.52, 4.8, 44]}}, "undoped_seebeck_coefficient_microvolt_per_K": {"600 K": -259, "900 K": -175}, "undoped_seebeck_coefficient_with_scattering_by_density_of_states_microvolt_per_K": {"600 K": -428, "900 K": -190}, "undoped_seebeck_coefficient_by_axis_microvolt_per_K": {"a": {"600 K": -253, "900 K": -153}, "c": {"600 K": -271, "900 K": -226}}, "undoped_conductivity_over_relaxation_time_1e18_per_ohm_m_s": {"600 K": 0.0067, "900 K": 0.2}, "undoped_conductivity_over_relaxation_time_by_axis_1e18_per_ohm_m_s": {"a": {"600 K": 0.0069, "900 K": 0.21}, "c": {"600 K": 0.0063, "900 K": 0.18}}, "undoped_carriers_of_each_sign_per_cm3": {"600 K": 7.4e+16, "900 K": 2.4e+18}, "fermi_level_above_the_conduction_band_bottom_eV": {"300 K": [-0.09, -0.03, 0.04, 0.16], "600 K": [-0.27, -0.15, -0.02, 0.13], "900 K": [-0.39, -0.29, -0.11, 0.09]}, "conductivity_mass_in_electron_masses": {"300 K": [0.39, 0.39, 0.42, 0.53], "600 K": [0.48, 0.49, 0.5, 0.56], "900 K": [0.56, 0.56, 0.56, 0.6]}, "seebeck_mass_in_electron_masses": {"300 K": [1.5, 1.5, 1.8, 3.6], "600 K": [2.6, 2.6, 2.7, 3.4], "900 K": [3.0, 3.0, 3.0, 3.2]}, "highest_power_factor_over_relaxation_time_1e10_W_per_m_K2_s": {"300 K": 54, "600 K": 130, "900 K": 190}, "doping_at_that_power_factor_per_cm3": {"300 K": 1e+21, "600 K": 1e+21, "900 K": 1e+21}, "seebeck_coefficient_at_that_power_factor_microvolt_per_K": {"300 K": -101, "600 K": -162, "900 K": -201}, "gap_of_these_bands_eV": 0.85}, "ground_state": {"method": "r²SCAN+rVV10", "program": "dft", "energy_above_hull_meV_per_atom": 0, "magnetic_order": "none"}, "notes_on_the_results": {"notes": ["The undoped crystal's own electrons and holes change the coefficient by 10 μV/K or more up to 10¹⁹ per cm³ at 900 K, and the second set's often at heavier doping and lower temperature too. Those values hang on the gap, and on giving electrons and holes the same relaxation time. r²SCAN usually makes a gap too narrow. HSE06 gives these bands a gap of 1.30 eV.", "The bands have a gap of 0.85 eV, against a gap of 0.80 eV without spin–orbit coupling.", "Within 0.3 eV of their bottom, the conduction bands have minima at a point near k = (0, 0.28, 0.31) (6 valleys), at K (2 valleys, 0.09 eV higher) and at K (2 valleys, 0.28 eV higher). Here k is in the reciprocal axes of the conventional cell. Valleys with a barrier of under 15 meV between them count as one.", "The undoped values hang on the gap, and the coefficient above all on the assumption that electrons and holes have the same relaxation time. At 600 K they hold only for a perfect crystal, since a real one's defects can outnumber so few carriers. At 300 K the gap is too wide for the sums to give them.", "The highest power factor is sought among the dopings of 10¹⁷ to 10²¹ per cm³ that give the coefficient the carriers' own sign, and leave the Fermi level within 0.5 eV of the gap. At 300, 600 and 900 K it is still rising at one of those limits.", "The remaining notes are on the crystal's structure and ground state.", "The crystal's relaxation began in space group C2/m with 3 atoms in the primitive cell, and ended within 0.03 Å of the higher symmetry of space group P-3m1.", "At its size, the gap in r²SCAN+rVV10 is typically 20 to 40% too narrow, by our tests, and can be under half the real one."]}, "run_times": {"this_property": ["r²SCAN single point, 2 runs (3 atoms): 4 s (240 k-points) and 8 s (864 k-points) on 4 vCPUs.", "r²SCAN single point with band energies, 3 runs (3 atoms, 450 k-points): from 4 s (bands at 47 k-points) to 7 s (bands at 232 k-points) on 4 vCPUs, summing to 15 s.", "r²SCAN+SOC single point with band energies, 2 runs (3 atoms, 384 k-points): 13 s (bands at 98 k-points) and 13 s (bands at 157 k-points) on 4 vCPUs (AMD EPYC).", "r²SCAN+SOC single point with band energies (3 atoms, 384 k-points, bands at 292 k-points): 7 s on 16 vCPUs (AMD EPYC).", "BoltzTraP2, band interpolation and Boltzmann transport (3 atoms, 4 bands, 507 irreducible k-points): 14 s on 4 vCPUs (AMD EPYC).", "BoltzTraP2, band interpolation and search for valleys (3 atoms, 4 bands, 507 irreducible k-points): 11 s on 4 vCPUs (AMD EPYC).", "Together these used 7.1 vCPU-minutes."]}}